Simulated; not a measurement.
{"subject": "A step of wet etching: the Si–O bond of Si(CF₃)(OH)₂–OSiH₃, attacked in water by H₃PO₄, with 3 further water molecules", "context": "The cluster is a free molecule that stands for one site of a low-k film or a silane's monolayer, with no lattice to hold it. The etchant is met in hot phosphoric acid. Clusters and etchants are crossed systematically, so this needn't be a workable etch, and one step's rate isn't a film's etch rate.", "cluster_smiles": "O[Si:1](O)(C(F)(F)F)[O:2][SiH3]", "etchant_smiles": "[OH:3]P(O)(O)=O", "numbered_atoms": "1 is the centre, 2 leaves it, and 3 or an atom like it attacks. Protons on N, O, S and halogens are free to move, so the names are of the starting forms.", "total_charge": 0, "method": {"search": "A learned potential (OrbMol-v2), with a correction for the solvent that we fitted to DFT, searched at random for the complexes, intermediates and saddles, with protons passing directly or by way of the other molecules. It kept only paths on which the named etchant breaks the named bond, though a water may bind the centre too, and which leave the cluster's other bonds whole. So an attack by another of the molecules, on another bond or on a capping group may be faster. Most of that search ran on a quicker network that we taught to copy the potential, which then refined the lowest. All structures are closed shells, so no path by way of radicals, or of the solid's own electrons and holes, was searched.", "structures_and_vibrations": "B3LYP-D4 in PySCF, in a C-PCM continuum of water with SMD's radii (but at least 2 Å for metals), then converged the lowest candidates, followed each saddle downhill to both its ends by relaxations in short steps, and gave the vibrations, by differences of its forces. Its basis is def2-SVP on H to F, and def2-TZVP on heavier atoms without the main groups' f functions, with diffuse functions on N, chalcogens and halogens. Every structure, vibration and energy here is from DFT or beyond. ", "energies": "Final energies are single points by PySCF, in the def2-TZVPD basis with density fitting, in SMD's continuum of water at 25 °C, with SMD18's radii for Br and I and at least 2 Å for each metal. Elements past Kr have def2's scalar-relativistic core potentials, and there is no other relativity, no spin–orbit coupling and no counterpoise correction. The second continuum is C-PCM, with 1.2 times the van der Waals radii (1.32 Å for H, and at least 2.4 Å for metals) and no surface tensions. The values in a vacuum are on the same structures. There most ions with two or more negative charges don't bind their last electrons, which only the basis holds in. CCSD(T) is a composite estimate of its basis limit in a vacuum, with ωB97M-V's solvation energy added: Hartree–Fock in quadruple zeta, MP2's correlation extrapolated from triple and quadruple zeta (both by PySCF), and Psi4's DLPNO-CCSD(T) less its local MP2 in triple zeta, with its normal cut-offs, but for a tight one on pairs and looser ones on triples. The bases are jun-cc-pV(n+d)Z for H, B to F and Al to Cl, cc-pwCVnZ for the d block, and aug-cc-pwCVnZ less its highest diffuse shell for the heavier p block, with core potentials from Cu on. The d block's outer cores and the heavier p block's d shells are correlated, and other cores are frozen. On 14 small reactions of ours, the local approximation was 0.014 eV (0.6% of their mean size) from canonical CCSD(T) on average, and at most 0.04 eV (3%), and bound every complex a little too weakly.", "charges_and_bond_orders": "Charges, Wiberg's bond orders (both in intrinsic atomic orbitals) and frontier levels are ωB97M-V's in SMD. Atoms are numbered by their lines in that point's own structure, and angles are in degrees.", "free_energies": "A free energy adds to each method's energy the zero-point and thermal terms of a rigid rotor and harmonic oscillator, with Grimme's free-rotor entropy for soft modes, at 1 mol/L. Each state is the lowest arrangement that was found for it, with no symmetry number or entropy of conformers, so values are for one bond. Changes of conformer and of hydrogen bonds, the moves of protons away from an intermediate's centre or within the reactants' and products' complexes, and a metal's uptake of water are all taken to be fast.", "barriers_and_rates": "The barrier is the largest rise in free energy along the path, from the separate reactants, their complex, or any intermediate that is reached before that rise's top. B3LYP-D4, with estimated thermal terms, judges which minima off the path are so reached. But where such a minimum seemed deep enough to raise the barrier, and its way in lay within about 30 kJ/mol of that top, ωB97M-V at 25 °C settles it for all methods. Every method's barrier is along the path that is lowest by ωB97M-V, which needn't be its own lowest. Rates are Eyring's, with no tunnelling or recrossing. The continuum is that of pure water at 25 °C at every temperature, which is a rough stand-in for a hot or concentrated bath, and its own entropy is counted in the energy. Bringing molecules together costs a gas's entropy here, so a barrier from the separate reactants probably grows too fast with temperature, by roughly 15 kJ/mol in 100 K, and these rates give no reliable activation energy."}, "known_errors": "These calculations missed their check against measurements, in every method. On 31 measured rates of molecules in water, ωB97M-V's barriers are 13 kJ/mol (17%) off on average, which is over a hundredfold in rate. It orders 49 of 53 clearly different pairs of molecules' rates rightly, but its differences are about as far off as the measured ones are large. Against 19 etch rates of Si, Ge and their compounds, each taken as one site's barrier, it's 27 kJ/mol (30%) off, and orders only 16 of 21 clear pairs rightly, so it doesn't predict selectivities. Its 22 activation energies are 30 kJ/mol (51%) too low on average. No molecule tested an oxidation, fluoride's attack on Si, or any bond of Si or Ge but Si–O, and nothing tested HfO₂, ZrO₂, a low-k film or any III–V compound but AlN. For Si–O bonds, ωB97M-V's barriers are 13 kJ/mol (19%) too high on average for four methylsiloxanes with H₃O⁺ and OH⁻, but 30 (30%) too low against six etch rates of silica. In our own tests, three new searches in place of the one, with an earlier and less thorough way of following them up, moved 102 barriers by 4 kJ/mol (6%) on average, 13 of them by over 10, and by at most 26. Converging and vibrating the structures again in a triple-zeta basis on every atom moved 21 smaller cases' barriers by 1.2 kJ/mol (1.4%) on average, and by at most 4. The forces leave out the grid's response. Adding it, on a finer grid, moved 34 structures' free energies by 0.3 kJ/mol on average (0.4% of a typical barrier), and by at most 3.", "separate_reactants": {"about": "The zero of every level is the cluster alone at 1 mol/L, and the etchant together with its waters at 1 mol/L, each in the continuum.", "cluster": {"centre": "Si2", "centre's_charge": 1.84, "centre's_neighbours": [{"atoms": "Si2–O4", "group": "O(Si), which leaves", "length_ang": 1.6, "bond_order": 0.76, "charge": -1.01, "hydrogen_bonds_accepted": 0}, {"atoms": "Si2–O1", "group": "OH", "length_ang": 1.621, "bond_order": 0.77, "charge": -0.91, "hydrogen_bonds_accepted": 0, "angle_from_the_leaving_atom": 110}, {"atoms": "Si2–O3", "group": "OH", "length_ang": 1.622, "bond_order": 0.77, "charge": -0.9, "hydrogen_bonds_accepted": 0, "angle_from_the_leaving_atom": 115}, {"atoms": "Si2–C6", "group": "C(F)(F)(F)", "length_ang": 1.93, "bond_order": 0.66, "charge": 0.55, "angle_from_the_leaving_atom": 106}], "highest_filled_eV": -11.307, "lowest_empty_eV": 0.701, "imaginary_modes_counted_as_real_per_cm": ["12i"]}, "etchant_with_its_waters": {"molecules": "H₃PO₄ + 3 H₂O", "highest_filled_eV": -11.023, "imaginary_modes_counted_as_real_per_cm": ["14i"]}}, "mechanism": "associative: the centre takes a new group, and the bond breaks afterwards", "lowest_path_found": [{"point": "the reactants' complex", "molecules": "Si₂CH₅O₃F₃ + H₃PO₄ + 3 H₂O", "free_energy_at_25_C_kJ_per_mol": {"ωB97M-V": 18.6, "PBE0-D3(BJ)": 14.2, "r²SCAN-D4": 13.5, "LC-ωPBE-D3(BJ)": 19.8, "ωB97M-V in C-PCM": 20.8}, "energy_without_thermal_terms_by_ωB97M-V_kJ_per_mol": -57.4, "centre": "Si2", "centre's_charge": 1.79, "centre's_neighbours": [{"atoms": "Si2–O8", "group": "O(Si), which leaves", "length_ang": 1.607, "bond_order": 0.76, "charge": -1.01, "hydrogen_bonds_accepted": 0}, {"atoms": "Si2–O1", "group": "OH", "length_ang": 1.61, "bond_order": 0.82, "charge": -0.91, "hydrogen_bonds_accepted": 0, "angle_from_the_leaving_atom": 116}, {"atoms": "Si2–O3", "group": "OH", "length_ang": 1.633, "bond_order": 0.73, "charge": -0.89, "hydrogen_bonds_accepted": 1, "angle_from_the_leaving_atom": 112}, {"atoms": "Si2–C4", "group": "C(F)(F)(F)", "length_ang": 1.927, "bond_order": 0.69, "charge": 0.57, "angle_from_the_leaving_atom": 106}]}, {"point": "saddle 1", "what": "Between the two ends of its descents, Si2–O14 forms.", "unstable_mode_per_cm": "112i", "that_mode_mostly_changes": ["Si2–O14"], "free_energy_at_25_C_kJ_per_mol": {"ωB97M-V": 31.4, "PBE0-D3(BJ)": 31.4, "r²SCAN-D4": 27.4, "LC-ωPBE-D3(BJ)": 33.8, "ωB97M-V in C-PCM": 41.0}, "energy_without_thermal_terms_by_ωB97M-V_kJ_per_mol": -47.5, "centre": "Si2", "centre's_charge": 1.75, "centre's_neighbours": [{"atoms": "Si2–O8", "group": "O(Si), which leaves", "length_ang": 1.628, "bond_order": 0.71, "charge": -1.01, "hydrogen_bonds_accepted": 0}, {"atoms": "Si2–O1", "group": "OH", "length_ang": 1.639, "bond_order": 0.76, "charge": -0.9, "hydrogen_bonds_accepted": 0, "angle_from_the_leaving_atom": 119}, {"atoms": "Si2–O3", "group": "OH", "length_ang": 1.641, "bond_order": 0.74, "charge": -0.89, "hydrogen_bonds_accepted": 1, "angle_from_the_leaving_atom": 117}, {"atoms": "Si2–C4", "group": "C(F)(F)(F)", "length_ang": 1.947, "bond_order": 0.66, "charge": 0.57, "angle_from_the_leaving_atom": 97}, {"atoms": "Si2–O14", "group": "O(P)", "length_ang": 2.316, "bond_order": 0.2, "charge": -1.02, "hydrogen_bonds_accepted": 0, "angle_from_the_leaving_atom": 82}]}, {"point": "intermediate 1", "what": "an adduct", "molecules": "Si₂CH₇PO₇F₃⁻ + H₃O⁺ + 2 H₂O", "free_energy_at_25_C_kJ_per_mol": {"ωB97M-V": 25.7, "PBE0-D3(BJ)": 24.9, "r²SCAN-D4": 19.2, "LC-ωPBE-D3(BJ)": 25.7, "ωB97M-V in C-PCM": 32.4}, "energy_without_thermal_terms_by_ωB97M-V_kJ_per_mol": -57.5, "centre": "Si2", "centre's_charge": 1.74, "centre's_neighbours": [{"atoms": "Si2–O8", "group": "O(Si), which leaves", "length_ang": 1.66, "bond_order": 0.67, "charge": -1.02, "hydrogen_bonds_accepted": 0}, {"atoms": "Si2–O1", "group": "OH", "length_ang": 1.689, "bond_order": 0.67, "charge": -0.87, "hydrogen_bonds_accepted": 1, "angle_from_the_leaving_atom": 121}, {"atoms": "Si2–O3", "group": "OH", "length_ang": 1.683, "bond_order": 0.67, "charge": -0.87, "hydrogen_bonds_accepted": 1, "angle_from_the_leaving_atom": 118}, {"atoms": "Si2–C4", "group": "C(F)(F)(F)", "length_ang": 2.001, "bond_order": 0.61, "charge": 0.54, "angle_from_the_leaving_atom": 89}, {"atoms": "Si2–O14", "group": "O(P)", "length_ang": 1.802, "bond_order": 0.46, "charge": -0.97, "hydrogen_bonds_accepted": 0, "angle_from_the_leaving_atom": 90}]}, {"point": "saddle 2", "what": "Between the two ends of its descents, H26 moves from O15 to O8.", "unstable_mode_per_cm": "586i", "that_mode_mostly_changes": ["O8–H26", "O15–H26"], "free_energy_at_25_C_kJ_per_mol": {"ωB97M-V": 37.0, "PBE0-D3(BJ)": 36.0, "r²SCAN-D4": 28.1, "LC-ωPBE-D3(BJ)": 35.3, "ωB97M-V in C-PCM": 44.1}, "energy_without_thermal_terms_by_ωB97M-V_kJ_per_mol": -38.8, "note": "By ωB97M-V, with the thermal terms, it lies under a neighbouring minimum, and so is no barrier from that side.", "centre": "Si2", "centre's_charge": 1.74, "centre's_neighbours": [{"atoms": "Si2–O8", "group": "O(Si), which leaves", "length_ang": 1.836, "bond_order": 0.45, "charge": -0.91, "hydrogen_bonds_accepted": 1}, {"atoms": "Si2–O1", "group": "OH", "length_ang": 1.658, "bond_order": 0.74, "charge": -0.9, "hydrogen_bonds_accepted": 0, "angle_from_the_leaving_atom": 91}, {"atoms": "Si2–O3", "group": "OH", "length_ang": 1.677, "bond_order": 0.67, "charge": -0.87, "hydrogen_bonds_accepted": 1, "angle_from_the_leaving_atom": 87}, {"atoms": "Si2–C4", "group": "C(F)(F)(F)", "length_ang": 1.987, "bond_order": 0.62, "charge": 0.55, "angle_from_the_leaving_atom": 179}, {"atoms": "Si2–O10", "group": "O(P)", "length_ang": 1.691, "bond_order": 0.6, "charge": -0.97, "hydrogen_bonds_accepted": 0, "angle_from_the_leaving_atom": 91}], "other_changing_bonds": [{"atoms": "O8–H26", "length_ang": 1.214, "bond_order": 0.41}, {"atoms": "O15–H26", "length_ang": 1.207, "bond_order": 0.42}]}, {"point": "intermediate 2", "what": "an adduct", "molecules": "Si₂CH₈PO₇F₃ + 3 H₂O", "free_energy_at_25_C_kJ_per_mol": {"ωB97M-V": 37.3, "PBE0-D3(BJ)": 39.0, "r²SCAN-D4": 33.4, "LC-ωPBE-D3(BJ)": 37.5, "ωB97M-V in C-PCM": 42.7}, "energy_without_thermal_terms_by_ωB97M-V_kJ_per_mol": -42.4, "centre": "Si2", "centre's_charge": 1.75, "centre's_neighbours": [{"atoms": "Si2–O8", "group": "OH(Si), which leaves", "length_ang": 1.9, "bond_order": 0.39, "charge": -0.85, "hydrogen_bonds_accepted": 0}, {"atoms": "Si2–O1", "group": "OH", "length_ang": 1.65, "bond_order": 0.75, "charge": -0.89, "hydrogen_bonds_accepted": 0, "angle_from_the_leaving_atom": 90}, {"atoms": "Si2–O3", "group": "OH", "length_ang": 1.67, "bond_order": 0.68, "charge": -0.87, "hydrogen_bonds_accepted": 1, "angle_from_the_leaving_atom": 84}, {"atoms": "Si2–C4", "group": "C(F)(F)(F)", "length_ang": 1.976, "bond_order": 0.63, "charge": 0.56, "angle_from_the_leaving_atom": 180}, {"atoms": "Si2–O10", "group": "O(P)", "length_ang": 1.676, "bond_order": 0.62, "charge": -0.97, "hydrogen_bonds_accepted": 0, "angle_from_the_leaving_atom": 90}]}, {"point": "saddle 3", "what": "Between the two ends of its descents, Si2–O8 breaks.", "unstable_mode_per_cm": "106i", "that_mode_mostly_changes": ["Si2–O8"], "free_energy_at_25_C_kJ_per_mol": {"ωB97M-V": 47.3, "PBE0-D3(BJ)": 50.7, "r²SCAN-D4": 46.6, "LC-ωPBE-D3(BJ)": 51.4, "ωB97M-V in C-PCM": 48.9}, "energy_without_thermal_terms_by_ωB97M-V_kJ_per_mol": -31.7, "centre": "Si2", "centre's_charge": 1.77, "centre's_neighbours": [{"atoms": "Si2–O8", "group": "OH(Si), which leaves", "length_ang": 2.245, "bond_order": 0.21, "charge": -0.87, "hydrogen_bonds_accepted": 0}, {"atoms": "Si2–O1", "group": "OH", "length_ang": 1.63, "bond_order": 0.79, "charge": -0.89, "hydrogen_bonds_accepted": 0, "angle_from_the_leaving_atom": 82}, {"atoms": "Si2–O3", "group": "OH", "length_ang": 1.629, "bond_order": 0.74, "charge": -0.91, "hydrogen_bonds_accepted": 0, "angle_from_the_leaving_atom": 84}, {"atoms": "Si2–C4", "group": "C(F)(F)(F)", "length_ang": 1.95, "bond_order": 0.65, "charge": 0.56, "angle_from_the_leaving_atom": 176}, {"atoms": "Si2–O10", "group": "O(P)", "length_ang": 1.655, "bond_order": 0.64, "charge": -0.97, "hydrogen_bonds_accepted": 0, "angle_from_the_leaving_atom": 84}]}, {"point": "the products' complex", "molecules": "SiCH₄PO₆F₃ + SiH₄O + 3 H₂O", "free_energy_at_25_C_kJ_per_mol": {"ωB97M-V": 28.7, "PBE0-D3(BJ)": 18.6, "r²SCAN-D4": 18.1, "LC-ωPBE-D3(BJ)": 28.1, "ωB97M-V in C-PCM": 26.0}, "energy_without_thermal_terms_by_ωB97M-V_kJ_per_mol": -43.2, "centre": "Si2", "centre's_charge": 1.78, "centre's_neighbours": [{"atoms": "Si2–O8", "group": "OH(Si), which leaves", "length_ang": 3.644, "bond_order": 0, "charge": -0.87, "hydrogen_bonds_accepted": 2}, {"atoms": "Si2–O1", "group": "OH", "length_ang": 1.609, "bond_order": 0.82, "charge": -0.92, "hydrogen_bonds_accepted": 0}, {"atoms": "Si2–O3", "group": "OH", "length_ang": 1.613, "bond_order": 0.81, "charge": -0.91, "hydrogen_bonds_accepted": 0}, {"atoms": "Si2–C4", "group": "C(F)(F)(F)", "length_ang": 1.921, "bond_order": 0.71, "charge": 0.58}, {"atoms": "Si2–O14", "group": "O(P)", "length_ang": 1.651, "bond_order": 0.67, "charge": -0.97, "hydrogen_bonds_accepted": 0}]}], "barrier": {"at_25_C_kJ_per_mol": {"ωB97M-V": 47.3, "PBE0-D3(BJ)": 50.7, "r²SCAN-D4": 46.6, "LC-ωPBE-D3(BJ)": 51.4, "ωB97M-V in C-PCM": 48.9}, "range_over_the_methods_kJ_per_mol": 4.8, "that_range_as_percent_of_ωB97M-V's_barrier": 10, "by_ωB97M-V_it_runs": "from the separate reactants to saddle 3", "its_parts_by_ωB97M-V_kJ_per_mol": {"energy_in_a_vacuum": -86.3, "the_continuum": 54.6, "zero_point_energy": 13.2, "thermal_enthalpy": -5.3, "minus_T_times_entropy": 71.1}, "the_same_rise_by_the_structures'_B3LYP-D4_kJ_per_mol": 49.2}, "rates": [{"celsius": 25, "barrier_by_ωB97M-V_kJ_per_mol": 47.3, "log10_of_the_rate_per_second_with_1_mol_per_L_of_etchant": {"ωB97M-V": 4.5, "PBE0-D3(BJ)": 3.9, "r²SCAN-D4": 4.6, "LC-ωPBE-D3(BJ)": 3.8, "ωB97M-V in C-PCM": 4.2}, "log10_of_the_dilute_rate_constant_from_the_separate_reactants_by_ωB97M-V_L_per_mol_s": 4.5}, {"celsius": 80, "barrier_by_ωB97M-V_kJ_per_mol": 60.1, "log10_of_the_rate_per_second_with_1_mol_per_L_of_etchant": {"ωB97M-V": 4.0, "PBE0-D3(BJ)": 3.5, "r²SCAN-D4": 4.1, "LC-ωPBE-D3(BJ)": 3.4, "ωB97M-V in C-PCM": 3.7}}, {"celsius": 160, "barrier_by_ωB97M-V_kJ_per_mol": 78.5, "log10_of_the_rate_per_second_with_1_mol_per_L_of_etchant": {"ωB97M-V": 3.5, "PBE0-D3(BJ)": 3.1, "r²SCAN-D4": 3.6, "LC-ωPBE-D3(BJ)": 3.0, "ωB97M-V in C-PCM": 3.3}}], "another_path": {"mechanism": "associative: the centre takes a new group, and the bond breaks afterwards", "points": ["the reactants' complex", "saddle 1", "intermediate 1", {"point": "saddle 4", "what": "Between the two ends of its descents, Si2–O8 breaks and H24 moves from O12 to O8.", "unstable_mode_per_cm": "720i", "that_mode_mostly_changes": ["O8–H24", "O12–H24"], "free_energy_at_25_C_kJ_per_mol": {"ωB97M-V": 48.4, "PBE0-D3(BJ)": 44.7, "r²SCAN-D4": 37.7, "LC-ωPBE-D3(BJ)": 46.0, "ωB97M-V in C-PCM": 46.7}, "energy_without_thermal_terms_by_ωB97M-V_kJ_per_mol": -17.4, "centre": "Si2", "centre's_charge": 1.74, "centre's_neighbours": [{"atoms": "Si2–O8", "group": "O(Si), which leaves", "length_ang": 1.878, "bond_order": 0.43, "charge": -0.92, "hydrogen_bonds_accepted": 1}, {"atoms": "Si2–O1", "group": "OH", "length_ang": 1.668, "bond_order": 0.71, "charge": -0.88, "hydrogen_bonds_accepted": 1, "angle_from_the_leaving_atom": 90}, {"atoms": "Si2–O3", "group": "OH", "length_ang": 1.649, "bond_order": 0.73, "charge": -0.92, "hydrogen_bonds_accepted": 0, "angle_from_the_leaving_atom": 91}, {"atoms": "Si2–C4", "group": "C(F)(F)(F)", "length_ang": 1.978, "bond_order": 0.62, "charge": 0.55, "angle_from_the_leaving_atom": 177}, {"atoms": "Si2–O14", "group": "O(P)", "length_ang": 1.704, "bond_order": 0.58, "charge": -0.97, "hydrogen_bonds_accepted": 0, "angle_from_the_leaving_atom": 89}], "other_changing_bonds": [{"atoms": "O8–H24", "length_ang": 1.208, "bond_order": 0.4}, {"atoms": "O12–H24", "length_ang": 1.203, "bond_order": 0.42}]}, "the products' complex"], "barrier_at_25_C_kJ_per_mol": {"ωB97M-V": 48.4, "PBE0-D3(BJ)": 44.7, "r²SCAN-D4": 37.7, "LC-ωPBE-D3(BJ)": 46.0, "ωB97M-V in C-PCM": 46.7}}, "net_reaction": {"about": "That bond's reaction with the neutral reagent, between separate molecules in the continuum with no explicit water, each at 1 mol/L but for water, which is pure. Against eight measured equilibria, ωB97M-V's net reactions are 28 kJ/mol (109%) too favourable for the four in which HF replaces a borate's OH, and 6 (47%) off on average for the rest.", "smiles": "O=P(O)(O)O + O[Si](O)(O[SiH3])C(F)(F)F >> O=P(O)(O)O[Si](O)(O)C(F)(F)F + O[SiH3]", "free_energy_at_25_C_kJ_per_mol": {"ωB97M-V": 19.3, "PBE0-D3(BJ)": 19.1, "r²SCAN-D4": 19.7, "LC-ωPBE-D3(BJ)": 18.7, "CCSD(T)": 20.6, "ωB97M-V in C-PCM": 24.0}, "energy_without_thermal_terms_by_ωB97M-V_kJ_per_mol": 13.5}, "starts_in_the_search": 7706, "series": ["Si(OH)₂R–OSiH₃, in which what changes is the group R on the centre", "Si(CF₃)(OH)₂–OSiH₃ with each etchant"], "structures_ang": {"the separate cluster": ["O -0.672 -0.363 -1.924", "Si -0.582 0.366 -0.479", "O -1.922 1.242 -0.221", "O -0.262 -0.714 0.657", "Si 0.284 -2.109 1.356", "C 0.923 1.573 -0.490", "F 0.806 2.540 -1.439", "F 1.084 2.221 0.695", "F 2.100 0.939 -0.737", "H -1.003 0.104 -2.707", "H -2.069 1.717 0.612", "H -0.634 -2.454 2.463", "H 0.298 -3.188 0.341", "H 1.651 -1.873 1.873"], "the reactants' complex": ["O -1.598 -0.988 1.325", "Si -0.672 0.254 1.768", "O 0.915 -0.106 1.628", "C -1.035 0.462 3.649", "F -0.315 1.476 4.201", "F -0.729 -0.652 4.366", "F -2.339 0.737 3.913", "O -1.030 1.664 1.087", "Si -1.105 2.775 -0.135", "O 1.529 -1.769 -0.370", "P 1.497 -0.895 -1.686", "O 0.225 0.028 -1.596", "O 1.558 -1.782 -2.871", "O 2.694 0.118 -1.652", "O 2.692 1.593 0.564", "O -0.732 -3.418 -2.693", "O -1.924 -1.434 -1.311", "H -1.749 -1.223 0.372", "H 1.568 0.597 1.359", "H -1.761 3.983 0.413", "H 0.266 3.105 -0.586", "H -1.903 2.230 -1.255", "H 1.332 -1.257 0.462", "H -0.654 -0.470 -1.559", "H 2.735 0.713 -0.843", "H 3.550 1.685 1.009", "H 2.378 2.501 0.411", "H 0.101 -2.927 -2.881", "H -1.118 -3.608 -3.562", "H -2.761 -1.155 -1.713", "H -1.614 -2.237 -1.815"], "saddle 1": ["O 2.472 -2.152 -0.556", "Si 0.891 -1.761 -0.737", "O -0.126 -1.795 0.551", "C 0.338 -3.466 -1.497", "F 0.952 -3.752 -2.684", "F -1.003 -3.523 -1.760", "F 0.593 -4.539 -0.691", "O 0.446 -0.823 -1.991", "Si 0.232 0.763 -2.400", "O 0.339 0.276 2.261", "P 1.441 0.910 1.438", "O 1.216 2.471 1.281", "O 2.761 0.845 2.330", "O 1.664 0.255 0.100", "O -2.677 -0.773 0.127", "O -1.271 3.270 0.574", "O -2.036 1.057 1.785", "H 3.022 -1.441 -0.191", "H 0.000 -1.134 1.276", "H -0.472 0.750 -3.705", "H -0.616 1.460 -1.410", "H 1.525 1.463 -2.565", "H -1.088 0.743 2.047", "H 0.320 2.758 0.953", "H 3.582 1.067 1.857", "H -1.855 -1.310 0.204", "H -3.398 -1.350 0.425", "H -1.540 4.122 0.957", "H -1.447 3.339 -0.379", "H -1.886 1.919 1.290", "H -2.378 0.351 1.112"], "intermediate 1": ["O 2.441 -1.455 0.113", "Si 0.829 -1.526 -0.384", "O -0.378 -1.983 0.697", "C 1.051 -3.384 -1.093", "F 1.954 -3.482 -2.120", "F -0.106 -3.924 -1.591", "F 1.489 -4.299 -0.162", "O 0.384 -1.028 -1.904", "Si 0.007 0.429 -2.582", "O 0.362 1.156 2.537", "P 1.192 1.107 1.290", "O 1.329 2.537 0.634", "O 2.682 0.689 1.578", "O 0.639 0.163 0.214", "O -2.654 -0.470 0.717", "O -1.176 3.416 0.102", "O -2.056 1.673 1.910", "H 3.002 -2.242 0.065", "H -0.633 -2.916 0.732", "H -0.303 0.160 -4.007", "H -1.181 1.046 -1.944", "H 1.149 1.370 -2.510", "H -1.113 1.463 2.271", "H 0.449 2.961 0.430", "H 2.880 -0.161 1.083", "H -1.843 -1.040 0.734", "H -3.346 -0.983 1.164", "H -1.392 4.357 0.211", "H -1.417 3.197 -0.814", "H -1.886 2.370 1.208", "H -2.355 0.801 1.419"], "saddle 2": ["O -2.727 -0.945 0.081", "Si -1.087 -0.744 0.220", "O 0.075 -1.915 -0.085", "C -1.233 -1.197 2.149", "F -0.040 -1.136 2.823", "F -1.697 -2.470 2.383", "F -2.073 -0.381 2.856", "O -0.956 -0.294 -1.555", "Si -0.159 -1.143 -2.767", "O -0.480 0.769 0.672", "P 0.349 2.023 0.244", "O 0.953 2.588 1.571", "O 1.524 1.525 -0.673", "O -0.459 3.052 -0.462", "O -1.990 1.798 -2.186", "O 2.600 -0.668 0.285", "O 2.560 0.859 2.630", "H -3.107 -0.842 -0.803", "H 0.147 -2.675 0.512", "H -0.672 -2.526 -2.856", "H -0.491 -0.408 -4.010", "H 1.303 -1.132 -2.565", "H -2.932 1.820 -1.943", "H 1.578 1.935 2.054", "H 2.030 0.715 -0.348", "H -1.519 0.726 -1.895", "H -1.508 2.435 -1.571", "H 3.372 -1.065 -0.146", "H 1.846 -1.278 0.128", "H 2.149 0.370 3.360", "H 2.645 0.207 1.897"], "intermediate 2": ["O -2.719 -0.921 0.090", "Si -1.090 -0.730 0.267", "O 0.065 -1.885 -0.079", "C -1.238 -1.186 2.185", "F -0.040 -1.143 2.849", "F -1.721 -2.449 2.414", "F -2.063 -0.356 2.891", "O -0.942 -0.297 -1.577", "Si -0.117 -1.162 -2.782", "O -0.493 0.784 0.667", "P 0.347 2.040 0.249", "O 0.973 2.565 1.583", "O 1.503 1.535 -0.688", "O -0.456 3.088 -0.425", "O -2.060 1.852 -2.226", "O 2.613 -0.651 0.259", "O 2.549 0.808 2.634", "H -3.099 -0.830 -0.797", "H 0.144 -2.664 0.492", "H -0.635 -2.542 -2.839", "H -0.447 -0.434 -4.027", "H 1.336 -1.129 -2.539", "H -2.994 1.876 -1.962", "H 1.587 1.895 2.057", "H 2.019 0.730 -0.368", "H -1.450 0.576 -1.881", "H -1.585 2.462 -1.605", "H 3.387 -1.044 -0.174", "H 1.866 -1.268 0.110", "H 2.110 0.304 3.337", "H 2.648 0.176 1.885"], "saddle 3": ["O -2.707 -1.168 0.184", "Si -1.118 -0.868 0.390", "O -0.019 -1.925 -0.184", "C -1.112 -1.336 2.283", "F -1.920 -0.554 3.057", "F 0.133 -1.232 2.842", "F -1.508 -2.620 2.524", "O -1.269 -0.241 -1.760", "Si -0.471 -0.994 -3.019", "O -0.593 0.682 0.637", "P 0.316 1.888 0.203", "O 1.079 2.306 1.506", "O 1.350 1.338 -0.838", "O -0.455 3.024 -0.348", "O 2.468 -0.852 0.068", "O -2.353 2.104 -2.085", "O 2.626 0.415 2.503", "H -3.064 -1.054 -0.710", "H 0.937 -1.684 -0.096", "H -0.928 -2.398 -3.112", "H -0.831 -0.264 -4.259", "H 0.994 -0.951 -2.829", "H 3.283 -1.219 -0.309", "H 1.668 1.601 1.922", "H 1.859 0.508 -0.568", "H -1.735 0.641 -1.932", "H 2.679 -0.554 0.984", "H -3.238 2.155 -1.692", "H -1.756 2.573 -1.452", "H 2.207 -0.054 3.244", "H 3.477 0.732 2.845"], "the products' complex": ["O -0.098 -0.248 2.431", "Si 0.515 0.871 1.449", "O -0.521 1.929 0.812", "C 1.715 1.918 2.523", "F 1.078 2.528 3.556", "F 2.705 1.168 3.072", "F 2.328 2.901 1.816", "O -1.799 0.929 -1.365", "Si -3.437 0.876 -1.674", "O 1.840 0.088 -2.198", "P 1.295 -0.723 -0.992", "O -0.142 -1.128 -1.098", "O 2.305 -1.888 -0.848", "O 1.481 0.197 0.292", "O -0.814 -2.507 1.209", "O 1.738 -3.514 1.024", "O 0.312 2.033 -2.833", "H -0.428 -1.120 2.071", "H -1.074 1.673 0.029", "H -3.904 2.278 -1.620", "H -3.688 0.296 -3.016", "H -4.129 0.059 -0.648", "H 1.256 0.896 -2.475", "H -1.280 0.076 -1.332", "H 2.108 -2.560 -0.080", "H -0.815 -2.162 0.287", "H -1.668 -2.945 1.349", "H 2.233 -3.311 1.834", "H 0.799 -3.281 1.223", "H -0.519 1.802 -2.358", "H 0.610 2.868 -2.439"], "saddle 4": ["O -0.396 -0.597 2.424", "Si -0.044 0.406 1.139", "O -0.662 1.914 0.882", "C 1.476 1.143 2.168", "F 1.099 1.854 3.279", "F 2.361 0.206 2.636", "F 2.245 2.013 1.439", "O -1.432 -0.375 0.143", "Si -3.066 -0.026 0.101", "O 1.935 -0.967 -2.246", "P 1.181 -1.410 -0.980", "O -0.236 -1.909 -1.247", "O 2.091 -2.489 -0.339", "O 1.066 -0.202 -0.002", "O -0.866 2.408 -1.823", "O 1.414 -2.938 2.096", "O 0.938 1.021 -3.418", "H -1.188 -1.152 2.353", "H -0.879 2.140 -0.054", "H -3.323 1.177 -0.722", "H -3.736 -1.202 -0.498", "H -3.537 0.198 1.486", "H 1.530 -0.137 -2.749", "H -0.971 -1.206 -0.603", "H 1.833 -2.727 0.631", "H -0.700 3.353 -1.975", "H -1.755 2.254 -2.184", "H 0.834 -2.193 2.363", "H 0.861 -3.731 2.185", "H 0.306 1.506 -2.830", "H 1.621 1.669 -3.653"]}, "run_times": ["search by a learned potential (OrbMol-v2) plus a model of solvation (31 atoms): 1,000 s on 32 vCPUs (AMD EPYC).", "convergence of saddles, with the descents to their ends, by B3LYP-D4 in C-PCM water, in PySCF, 4 runs (31 atoms): 985 to 1,323 s each on 16 vCPUs (AMD EPYC, Intel Xeon).", "relaxation of the lowest candidates by B3LYP-D4 in C-PCM water, in PySCF, 6 runs (31 atoms): 87 to 993 s each on 16 vCPUs (AMD EPYC, Intel Xeon).", "vibrations by B3LYP-D4 in C-PCM water, in PySCF, 8 runs (31 atoms): 960 to 1,859 s each on 32 vCPUs (AMD EPYC, Intel Xeon).", "search by a learned potential (OrbMol-v2) plus a model of solvation, 3 runs (14 to 17 atoms): 124 to 428 s each on 16 vCPUs (AMD EPYC, Intel Xeon).", "relaxation of the lowest candidates by B3LYP-D4 in C-PCM water, in PySCF, 4 runs (6 to 17 atoms): 17 to 361 s each on 4 vCPUs (AMD EPYC).", "vibrations by B3LYP-D4 in C-PCM water, in PySCF, 3 runs (14 to 17 atoms): 152 to 294 s each on 16 vCPUs (AMD EPYC).", "search by a learned potential (OrbMol-v2) plus a model of solvation, 2 runs (6 to 8 atoms): 18 to 161 s each on 4 vCPUs (AMD EPYC).", "vibrations by B3LYP-D4 in C-PCM water, in PySCF, 2 runs (6 to 8 atoms): 21 to 79 s each on 4 vCPUs (AMD EPYC).", "relaxation of the lowest candidates by B3LYP-D4 in C-PCM water, in PySCF (16 atoms): 330 s on 8 vCPUs (AMD EPYC).", "def2-TZVPD single points in PySCF, in four functionals in SMD water, and in ωB97M-V also in C-PCM and a vacuum, 8 runs (31 atoms): 944 to 1,556 s each on 8 vCPUs (AMD EPYC, Intel Xeon).", "def2-TZVPD single points in PySCF, in four functionals in SMD water, and in ωB97M-V also in C-PCM and a vacuum, 5 runs (6 to 17 atoms): 39 to 462 s each on 4 vCPUs (AMD EPYC)."]}